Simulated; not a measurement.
{"formula": "VPd3", "space_group": "I4/mmm", "property": "altermagnetism and spin splitting", "method": {"name": "r²SCAN", "program": "dft", "known_error": "Its classing of a given order agreed with a second analysis for all 137 antiferromagnets in our tests, so it is as sure as the calculated order and structure."}, "notes": ["The remaining notes are on the crystal's structure and ground state.", "r²SCAN can give a metal moments that are too large, or that the real one lacks, and can choose the wrong order."], "structure": {"cell": {"a": 3.849, "c": 7.826}, "sites": [["V", "2a", 0, 0, 0], ["Pd", "2b", 0, 0, 0.5], ["Pd", "4d", 0, 0.5, 0.25]], "relaxed_in": "r²SCAN", "starting_structure": "a measured one from the Crystallography Open Database"}, "values": {"is_altermagnet": false, "largest_spin_moment_within_a_sphere_μB": 1.61}, "ground_state": {"method": "r²SCAN", "program": "dft", "energy_above_hull_meV_per_atom": 0, "magnetic_order": "antiferromagnetic"}, "notes_on_the_results": {"notes": ["In the calculated order, spins are opposed in all of the V–V pairs at 3.85 Å and in half at 4.77 Å. The real crystal's pattern can be another.", "It isn't an altermagnet, since a translation takes one spin's atoms to the other's, which makes the two spins' bands the same at every k-point. None of the orders that were searched is one."]}}